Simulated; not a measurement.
{"formula": "CeS2", "space_group": "Pnma", "property": "relaxed structure and formation energy", "method": {"name": "r²SCAN", "program": "dft", "known_error": "On compounds other than oxides and halides in our tests, it missed measured formation enthalpies by 0.06 eV per atom and volumes by 1.6% on average. Its competing phases and elements may have used any of our builds. Put on one zero, their energies agreed within 0.13 meV per atom in nine of ten, but about one magnetic run in fifty ended in another state."}, "notes": ["A learned potential took the relaxation's first steps, and DFT finished it. No distortion of lower symmetry was looked for, except any that an order of spins or orbitals brings, so the crystal may be unstable against one.", "The hull is built from a list of measured and predicted phases of these elements, in the same method. Most of those were relaxed by a learned potential and then loosely by DFT, which in a few left the potential's cell as it was.", "A label such as S1 counts that element's sites, in the structure's order.", "The formation energy is relative to fcc Ce and orthorhombic S₈.", "The relaxed crystal is itself among the listed phases, one from the Materials Project.", "r²SCAN leaves the 4f electron of trivalent Ce at the Fermi level, which can make an insulator a metal. A partly filled 4f shell has several states in r²SCAN, and a calculation can end in one that is up to 0.1 eV per atom above the lowest.", "r²SCAN can give a metal moments that are too large, or that the real one lacks, and can choose the wrong order.", "The moment on Ce is the spin alone, without the orbital moment, which opposes the spin and is usually larger."], "caution": "Some of these results are doubtful; see the notes after them.", "values": {"formation_energy_eV_per_atom": -2.059, "energy_above_hull_meV_per_atom": 7, "cohesive_energy_eV_per_atom": 5.35, "band_gap_eV": 0.0, "states_at_fermi_level_per_eV_per_atom": 0.04, "unenhanced_sommerfeld_coefficient_mJ_per_K2_per_mol_of_atoms": 0.08, "density_g_per_cm3": 5.02, "volume_Å3_per_atom": 22.51, "magnetic_order": "ferromagnetic", "kind_of_order_is_decided_in_this_method": false, "net_moment_μB_per_formula_unit": 1.0, "dimensions_of_bonding": 3, "is_polar": false, "nearest_neighbours_Å": {"S–S": 2.1, "Ce–S": 2.88}, "neighbours": {"Ce": "9 S at 2.88 to 3.22 Å", "S1": "1 S at 2.10 Å and 4 Ce (2 at 2.90 and 2 at 3.22 Å)", "S2": "1 S at 2.10 Å and 4 Ce (2 at 3.00 and 2 at 3.12 Å)", "S3": "5 Ce at 2.88 to 3.11 Å"}, "lowest_mixture_of_other_formulas": [{"formula": "Ce3S5", "space_group": "Pnma", "share_of_atoms": 0.667, "formation_energy_eV_per_atom": -2.314, "structure_is_by_analogy": true}, {"formula": "CeS3", "space_group": "P2_1/m", "share_of_atoms": 0.333, "formation_energy_eV_per_atom": -1.567, "structure_is_by_analogy": true}], "energy_above_that_mixture_meV_per_atom": 7}, "measured": ["Measured on CeS2 (phase not stated): cohesive energy 385.25 kcal/mol, or 5.5687 eV per atom.", "Measured on CeS2 (phase not stated): cohesive energy 385.25 kcal/mol.", "Measured: density 4.9 g/cm³ (orthorhombic).", "Measured on CeS2 (phase not stated): formation enthalpy -153.9 kcal/mol (298 K).", "Measured on CeS2 (phase not stated): formation enthalpy -618.2 kJ/mol (298 K).", "Measured: volume 22.42 Å³/atom (diffraction)."], "structure": {"cell": {"a": 8.08, "b": 16.289, "c": 4.106}, "sites": [["Ce", "8d", 0.1293, 0.1115, 0.2197], ["S", "4c", 0.1018, 0.25, 0.6612], ["S", "4c", 0.3937, 0.25, 0.1459], ["S", "8d", 0.1252, 0.5671, 0.241]], "relaxed_in": "r²SCAN", "before_relaxation": {"source": "a calculated one from the Materials Project", "space_group": "Pnma", "cell": {"a": 8.071, "b": 16.283, "c": 4.106}, "sites": [["Ce", "8d", 0.1289, 0.1116, 0.2199], ["S", "4c", 0.0999, 0.25, 0.6604], ["S", "4c", 0.3925, 0.25, 0.1457], ["S", "8d", 0.1261, 0.5671, 0.2405]]}}, "notes_on_the_results": {"notes": ["The states at the Fermi level are averaged over about 0.1 eV. Its bands overlap so little that this average may be what gives it most of them, so they and the Sommerfeld coefficient are only rough.", "Through its 9 S, Ce shares faces with 5 Ce, edges with 4 Ce, and corners with 8 Ce.", "Another structure of this formula, one from the Materials Project in space group P2_1/c, lies 1 meV per atom above the crystal, which counts as a tie, and has nearly the same volume.", "The magnetic order is undecided, since the lowest states are too close to rank with confidence.", "Any gap is under 0.05 eV, as the valence and conduction bands touch or nearly do.", "Its bands, in r²SCAN, touch or overlap only slightly, and that functional can close a real gap."]}, "run_times": {"relaxation_and_ground_state": ["The learned potential PET-MAD, first guess at the structure, which DFT may not use (24 atoms): 13 s on 4 vCPUs (Intel Xeon).", "r²SCAN single point (24 atoms, 16 k-points, spin-polarised): 15 min on 4 vCPUs (AMD EPYC).", "r²SCAN single point, 24 runs (spin-polarised): from 68 s to 31 min (both of those: 24 atoms, 72 k-points, light settings) on 16 vCPUs (AMD EPYC), summing to 3.4 h.", "r²SCAN relaxation, with its SCF unconverged, 2 runs (24 atoms, spin-polarised): 2.2 min (36 k-points) and 6.0 min (80 k-points) on 16 vCPUs (AMD EPYC).", "r²SCAN relaxation, 4 runs (24 atoms, spin-polarised): from 5.8 min (80 k-points, 4 steps) to 38 min (80 k-points, 5 steps) on 16 vCPUs (AMD EPYC), summing to 1.7 h.", "r²SCAN single point, 16 runs (24 atoms): from 13 s (72 k-points, light settings) to 5.1 min (180 k-points, spin-polarised) on 16 vCPUs (AMD EPYC), summing to 24 min.", "r²SCAN single point, with its SCF unconverged (24 atoms, 72 k-points, spin-polarised, light settings): 7.5 min on 16 vCPUs (AMD EPYC).", "r²SCAN relaxation (24 atoms, 180 k-points, spin-polarised, 5 steps): 10 min on 16 vCPUs (AMD EPYC).", "r²SCAN single point with band energies, 4 runs (24 atoms, 180 k-points, spin-polarised): from 6.9 min (bands at 18 k-points) to 13 min (bands at 116 k-points) on 16 vCPUs (AMD EPYC), summing to 42 min.", "Together these used 106 vCPU-hours."]}}